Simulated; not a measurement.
{"formula": "BeI2", "space_group": "I4_1/acd", "property": "relaxed structure and ground state", "method": {"name": "r²SCAN", "program": "VASP 6.6.1", "in_general": "The crystal is relaxed with density functional theory in VASP, a plane-wave PAW code, using r²SCAN, a meta-GGA functional, with spin. DFT starts from a learned potential's guess (PET-MAD or PET-OMat) where that lies near the starting structure, and from the starting structure too where the guess goes far. A few collinear magnetic orders are tried wherever a moment survives, and the relaxation keeps the starting symmetry unless such an order lowers it. All this is at 0 K, for perfectly ordered crystals, without zero-point energy, spin–orbit coupling, a Hubbard U or long-range dispersion forces. VASP gives the energies, forces and stresses, and our own optimiser moves the atoms and the cell, with the stress corrected for the finite cutoff.", "caveats": ["Spin–orbit coupling, which is left out, may narrow this gap. In our tests on 207 iodides, pooled over methods from PBE and r²SCAN to hybrids and G₀W₀, it took 0.2 eV off the gap in the median, and up to 0.5."]}, "structure": {"origin_choice": 2, "cell": {"a": 12.711, "c": 21.226}, "sites": [["Be", "32g", 0.0859, 0.1261, 0.3113], ["I", "16d", 0, 0.25, 0.0087], ["I", "16e", 0.1885, 0, 0.25], ["I", "32g", 0.0371, 0.0301, 0.8757]], "relaxed_in": "r²SCAN", "starting_structure": "a measured one from the Crystallography Open Database", "before_relaxation": {"space_group": "I4_1/acd", "origin_choice": 2, "cell": {"a": 12.19, "c": 21.325}, "sites": [["Be", "32g", 0.094, 0.127, 0.3118], ["I", "16d", 0, 0.25, 0.0073], ["I", "16e", 0.2057, 0, 0.25], ["I", "32g", 0.0277, 0.0202, 0.8757]]}}, "values": {"volume_Å3_per_atom": 35.73, "density_g_per_cm3": 4.07, "formation_energy_eV_per_atom": -0.668, "cohesive_energy_eV_per_atom": 2.77, "band_gap_eV": 4.62, "least_direct_gap_eV": 4.62, "magnetic_order": "none"}, "measured": ["Measured at an unlisted temperature: a = 12.190 Å and c = 21.325 Å (Zhurnal Neorganicheskoi Khimii 45, 1619, 2000; COD 1526855). The relaxed volume is 8.2% larger. In the measured cell, the relaxed fractional coordinates put every atom within 0.21 Å of its measured place."], "notes_on_the_results": {"notes": ["Relaxed BeI₂: space group I4_1/acd, 48 atoms in the primitive cell, 35.73 Å³ per atom, 4.07 g/cm³", "Neighbours: Be has 4 I (1 at 2.41, 2 at 2.43 and 1 at 2.44 Å) [BeI₄ tetrahedron, angles 103 to 113°]. I1 has 2 Be at 2.43 Å (104° apart). I2 has 2 Be at 2.44 Å (115° apart). I3 has 2 Be at 2.41 and 2.43 Å (105° apart). The shortest Be–Be distance is 3.83 Å.", "Formation energy: −0.668 eV per atom, from hcp Be (space group P6_3/mmc) and solid I₂ (space group Cmce).", "Cohesive energy: 2.77 eV per atom, from free atoms. The elements' own are Be 3.80, I 1.25. These all leave out spin–orbit coupling, which usually lowers a free atom's energy more than a bound one's, and so would probably lower the crystal's cohesive energy by up to about 0.21 eV per atom.", "Magnetism: no moments survive from a start with parallel spins.", "Band gap (r²SCAN): 4.62 eV, direct, at Γ. Spin–orbit coupling, which is left out, may narrow this gap. In our tests on 207 iodides, pooled over methods from PBE and r²SCAN to hybrids and G₀W₀, it took 0.2 eV off the gap in the median, and up to 0.5."]}, "run_times": {"this_calculation": ["The learned potential PET-MAD, first guess at the structure, which DFT may not use (48 atoms): 15 s on 4 vCPUs (AMD EPYC).", "VASP, r²SCAN single point (48 atoms, 9 k-points, spin-polarised, light settings): 8.2 min on 16 vCPUs (Intel Xeon).", "The learned potential PET-OMat, finite-difference Hessian to precondition DFT's relaxation, 3 runs (48 atoms): 9 to 15 s each on 4 vCPUs (AMD EPYC), summing to 37 s.", "VASP, r²SCAN relaxation, 3 runs (48 atoms): from 12 min (4 k-points, 3 steps) to 16 min (9 k-points, 4 steps) on 16 vCPUs (Intel Xeon), summing to 43 min.", "VASP, r²SCAN single point with band energies (48 atoms, 2×2×2 k-mesh, bands at 21 k-points): 14 min on 16 vCPUs (AMD EPYC).", "Together these used 17 vCPU-hours."]}}